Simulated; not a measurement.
{"formula": "Pt4Cu2In2B", "space_group": "I4/mmm", "property": "orbital make-up of the electronic states", "method": {"name": "r²SCAN, with Löwdin's projections of the states", "program": "our DFT code", "known_error": "In our tests on 61 crystals, our DFT code and VASP agreed within 0.05 eV on a centre and 1 point on a share nine times in ten, but another choice of orbitals often changes a share by 10 to 60% of itself, and typically moves a centre by 0.1 eV, or by 0.3 for an early metal's d and 0.7 for a metal's p."}, "notes": ["Our DFT code projects the states on free atoms' orbitals, made orthogonal by Löwdin's method, and our own script averages over energy, so counts and shares are approximate.", "A shell's centre is the mean energy of the middle 80% of its filled states, over all its element's atoms, and its marks are the means around their 10% and 90% points. Its count includes its share of the bonds, so a formally empty shell has one too.", "Energies are from the Fermi level, and states are counted down to −12 eV, or −17 for In 5s, In 5p and B 2p. A shell may have gaps between its marks, so its centre is a mean and needn't be a level. Weight in a distant band can pull a mark far out, and the centre too.", "Densities of states are of both spins, and are converged to about 5%, except beside narrow peaks and in dips. Those at the Fermi level are averaged over about 0.1 eV, so beside a steep edge they take in its tail.", "The rest of the states lies in shells that aren't named, such as most elements' outer s, or in no orbital, as between the atoms. Most metals' empty p shells aren't projected on, so their neighbours' counts and shares take in part of that weight.", "These states are calculated without spin–orbit coupling, which would split In 5p and Pt 5d."], "values": {"filled_shells": {"Pt 5d": {"electrons_per_atom": 9.0, "centre_eV": -4.09, "lower_mark_eV": -6.6, "upper_mark_eV": -2.0}, "Cu 3d": {"electrons_per_atom": 9.7, "centre_eV": -3.24, "lower_mark_eV": -4.7, "upper_mark_eV": -2.2}, "In 5s": {"electrons_per_atom": 1.2, "centre_eV": -7.05, "lower_mark_eV": -9.2, "upper_mark_eV": -1.8}, "In 5p": {"electrons_per_atom": 2.2, "centre_eV": -4.62, "lower_mark_eV": -8.3, "upper_mark_eV": -0.9}, "B 2p": {"electrons_per_atom": 2.6, "centre_eV": -5.96, "lower_mark_eV": -8.3, "upper_mark_eV": -1.6}}, "states_at_the_fermi_level_per_eV_per_atom": 0.4, "mean_states_per_eV_per_atom_in_ranges_from_the_fermi_level": {"−1.5 to 0 eV": 0.26, "−0.3 to 0 eV": 0.32, "0 to 0.3 eV": 0.38, "0 to 1.5 eV": 0.34}, "shares_at_the_fermi_level_percent": {"Pt 5d": 48, "In 5p": 20, "B 2p": 9, "Cu 3d": 5, "In 5s": 4, "the rest": 13}, "states_at_the_fermi_level_per_eV_per_atom_of_its_element": {"Pt 5d": 0.43, "Cu 3d": 0.09, "In 5s": 0.08, "In 5p": 0.36, "B 2p": 0.33}}, "structure": {"cell": {"a": 5.744, "c": 8.072}, "sites": [["Pt", "8h", 0.2545, 0.2545, 0], ["Cu", "4e", 0, 0, 0.2657], ["In", "4d", 0, 0.5, 0.25], ["B", "2a", 0, 0, 0]], "relaxed_in": "r²SCAN", "starting_structure": "a calculated one from the Alexandria database"}, "ground_state": {"method": "r²SCAN", "program": "our DFT code", "energy_above_hull_meV_per_atom": 58, "magnetic_order": "none"}, "notes_on_the_results": {"notes": ["Within 1.5 eV of the Fermi level the density of states, per eV and atom and averaged over about 0.1 eV, is highest (0.45) at the upper end of that range. Within 1.5 eV of the Fermi level it is lowest (0.23) at −0.95 eV.", "The remaining notes are on the crystal's structure and ground state.", "Spin–orbit coupling takes the ground state's density of states at the Fermi level from 0.40 to 0.28 per eV per atom."]}, "run_times": {"this_property": ["Our DFT code, r²SCAN single point with density of states (9 atoms, 9×9×9 k-mesh, 16×16×16 k-mesh for the density of states): 27 s on 16 vCPUs (AMD EPYC)."]}}